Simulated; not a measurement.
{"formula": "W6Mo2Cr", "space_group": "Fmmm", "property": "relaxed structure and formation energy", "method": {"name": "r²SCAN", "program": "dft", "known_error": "On alloys and other crystals with few anions or none in our tests, it missed measured formation enthalpies by 0.05 eV per atom and volumes by 1.5% on average. Its competing phases and elements may have used any of our builds. Put on one zero, their energies agreed within 0.13 meV per atom in nine of ten, but about one magnetic run in fifty ended in another state."}, "notes": ["A learned potential took the relaxation's first steps, and DFT finished it. No distortion of lower symmetry was looked for, except any that an order of spins or orbitals brings, so the crystal may be unstable against one.", "The values with spin–orbit coupling rest on a further run, with no atom moved. All the others leave it out.", "The hull is built from a list of measured and predicted phases of these elements, in the same method. Most of those were relaxed by a learned potential and then loosely by DFT, which in a few left the potential's cell as it was.", "In our tests the cohesive energies of 22 transition metals missed by 0.4 eV per atom on average, and a compound carries its elements' errors in proportion.", "The states at the Fermi level are averaged over about 0.1 eV.", "A label such as W1 counts that element's sites, in the structure's order.", "The formation energy is relative to bcc W, bcc Mo and antiferromagnetic bcc Cr.", "Our list of phases has no other structure of this formula, so none was compared.", "r²SCAN puts the magnetic metals Cr, Fe and Co too low in energy beside many of their compounds, so one that has been made can seem unstable, most of all where that element is among its competing phases. In our tests, the formation energies of CoSb, Co₂P, Zr₂Co, HfCo₂, FeGe, FeSi and Cr₃Si lay about 0.1 to 0.2 eV per atom above measured ones, but those of Pt's alloys with Cr or Fe (CrPt₃, FePt, FePt₃ and Fe₃Pt) lay about as far below."], "values": {"formation_energy_eV_per_atom": 0.067, "energy_above_hull_meV_per_atom": 71, "cohesive_energy_eV_per_atom": 6.88, "band_gap_eV": 0.0, "states_at_fermi_level_per_eV_per_atom": 0.46, "unenhanced_sommerfeld_coefficient_mJ_per_K2_per_mol_of_atoms": 1.08, "density_g_per_cm3": 16.13, "volume_Å3_per_atom": 15.41, "magnetic_order": "none", "formation_energy_with_spin_orbit_eV_per_atom": 0.074, "band_gap_with_spin_orbit_eV": 0.0, "states_at_fermi_level_with_spin_orbit_per_eV_per_atom": 0.45, "dimensions_of_bonding": 3, "is_polar": false, "nearest_neighbours_Å": {"W–Cr": 2.69, "W–Mo": 2.69}, "neighbours": {"W1": "2 Mo at 2.69 Å, 3 Cr (2 at 2.70 and 1 at 3.15 Å) and 9 W (4 at 2.71 to 2.74 and 5 at 3.10 to 3.12 Å)", "W2": "1 Cr at 2.69 Å, 4 Mo (2 at 2.71, 1 at 2.74 and 1 at 3.15 Å) and 9 W (4 at 2.71 to 2.77 and 5 at 3.11 to 3.17 Å)", "Mo": "10 W (8 at 2.69 to 2.74 and 2 at 3.15 Å), 2 Cr at 3.12 Å and 2 Mo at 3.16 Å", "Cr": "10 W (4 at 2.69, 4 at 2.70 and 2 at 3.15 Å) and 4 Mo at 3.12 Å"}, "lowest_mixture_of_other_formulas": [{"formula": "W7Mo", "space_group": "R-3m", "share_of_atoms": 0.593, "formation_energy_eV_per_atom": -0.003, "structure_is_from": "Alexandria"}, {"formula": "WMo", "space_group": "Pm-3m", "share_of_atoms": 0.296, "formation_energy_eV_per_atom": -0.008, "structure_is_from": "OQMD"}, {"formula": "Cr", "share_of_atoms": 0.111}], "energy_above_that_mixture_meV_per_atom": 71}, "structure": {"cell": {"a": 4.434, "b": 9.406, "c": 13.298}, "sites": [["W", "8h", 0, 0.3354, 0], ["W", "16m", 0, 0.1654, 0.1648], ["Mo", "8i", 0, 0, 0.3344], ["Cr", "4a", 0, 0, 0]], "relaxed_in": "r²SCAN", "before_relaxation": {"source": "a calculated one from the Alexandria database", "space_group": "Fmmm", "cell": {"a": 4.455, "b": 9.458, "c": 13.38}, "sites": [["W", "8h", 0, 0.3353, 0], ["W", "16m", 0, 0.1655, 0.1649], ["Mo", "8i", 0, 0, 0.3344], ["Cr", "4a", 0, 0, 0]]}}, "notes_on_the_results": {"notes": ["No lower state came from starting with parallel or opposed spins."]}, "run_times": {"relaxation_and_ground_state": ["The learned potential PET-OMat, first guess at the structure, which DFT may not use (9 atoms): 9 s on 4 vCPUs (AMD EPYC).", "r²SCAN single point, 8 runs (9 atoms): from 12 s (240 k-points, light settings) to 32 s (192 k-points, spin-polarised, light settings) on 4 vCPUs (AMD EPYC), summing to 2.6 min.", "r²SCAN single point, 7 runs (18 atoms, spin-polarised, light settings): from 14 s (120 k-points) to 35 s (96 k-points) on 16 vCPUs (AMD EPYC), summing to 2.4 min.", "r²SCAN relaxation, 3 runs: from 12 s (9 atoms, 324 k-points, 5 steps) to 35 s (18 atoms, 120 k-points, spin-polarised, 8 steps) on 16 vCPUs (AMD EPYC), summing to 77 s.", "r²SCAN single point with band energies (9 atoms, 324 k-points, bands at 259 k-points): 12 s on 16 vCPUs (AMD EPYC).", "r²SCAN single point with density of states (9 atoms, 162 k-points, 1,296-point k-mesh for the density of states): 11 s on 16 vCPUs (AMD EPYC).", "r²SCAN+SOC single point with density of states (9 atoms, 162 k-points, 1,296-point k-mesh for the density of states): 32 s on 16 vCPUs (AMD EPYC).", "Together these used 85 vCPU-minutes."]}}